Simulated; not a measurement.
{"step": "CH3C(N)NC(CH2)CH2O* + O* → CH3C(N)NC(CH2)CHO* + OH*", "face": "Cu(111)", "about": "Part of a network of reactions for the thermal atomic layer deposition of Cu on itself. The slab was cut from the crystal at rev-vdW-DF2's lattice (a = 3.608 Å), and is 6.2 Å thick, with its lowest 50% of atoms held. In rev-vdW-DF2's tests of this slab with Cl, CO and an adatom, a finer k-mesh than the energies' moved an energy of adsorption by up to 0.02 eV (1.4%), a wider cell (where the site was the same) by 0.03 eV (2.2%), and more held layers by 0.04 eV (3.0%), where the percentages are of those energies' mean size.", "method": "Plane-wave PAW DFT in our DFT code. rev-vdW-DF2 made the structures and vibrations, from starts that learned potentials proposed, and r²SCAN+rVV10, optB88-vdW and RPBE are single points on those structures. optB88-vdW is close kin to rev-vdW-DF2, so their agreement shows little, and RPBE has no dispersion, so it binds large fragments too weakly. A star marks what is adsorbed. Each fragment is alone in its cell on a clean face, where a film that grows is crowded and rough. Energies are electronic, with no zero-point energy unless they say so. The slab is Cu64, with its lowest 32 atoms held, in a cell of 0.90 nm² by 25 Å, with a dipole correction. Its k-mesh is 2×2 shifted for structures and 4×4 shifted for energies, which are extrapolated from a Gaussian smearing of 0.2 eV. Each energy had a search for lower electronic states. rev-vdW-DF2's also tested for a magnet, and the other methods have spin only where it found one. Wavenumbers are with the slab held still, so by the reduced mass the stretch of a bond to one of its atoms is too low, by up to about half where that atom is much the lighter. Reactants and products are each at their lowest found, and apart, from runs that aren't among those timed here. Atoms count as bonded within 1.22 times the sum of their covalent radii plus 0.1 Å, and hollows of different stacking aren't told apart.", "search": "The learned potential PET-MAD began 18 scans and 40 guesses with the bonds half made, and refined the lowest, which it also tried at 24 other places. Another learned potential climbed from 32 copies of the lowest tops. DFT tried 3 of the lowest paths, and a lower one may exist. Moves between sites and conformers are taken to be faster than the step. One calculator jumped between all these structures, which is the likely cause of any warning on its trajectory's energy.", "known_errors": ["Against 15 barriers of small molecules on Ru, Rh, Ir and NiAl, derived from measurements (three are those of functionals that match molecular beams, one of them RPBE), the mean absolute error was 0.41 eV (46% of the mean size) in rev-vdW-DF2, 0.50 (55%) in r²SCAN+rVV10, 0.35 (39%) in optB88-vdW and 0.16 (18%) in RPBE. On average rev-vdW-DF2 put the 7 from the gas 0.56 eV (77%) too low, the 5 splittings on the surface 0.29 eV (31%) too low and the 3 recombinations 0.28 eV (22%) too high. In rev-vdW-DF2, 29 differences between them of over 0.2 eV (0.87 on average) were 58% off, and 86% had the right sign. So rev-vdW-DF2 missed our pass mark (0.2 eV and 25%, with differences under 50% off and 85% right in sign). RPBE met it. Trends between faces are barely tested. No measured case had a halogen, a precursor or a large ligand, or was on Mo or a silicide.", "A random 162 steps were searched again on PET-MAD alone, about three times as hard and from another seed. In rev-vdW-DF2 its top was over 0.1 eV lower (about 14% of a typical barrier) in 24, and that much higher in 11. Only 10 of the lower ones were converged saddles that lead to the products, and those were at most 0.5 eV lower.", "As a test of the program alone, VASP made r²SCAN+rVV10 single points on the same structures for 1099 steps of smaller fragments without spin. Its barriers differed from our DFT code's by a mean 0.004 eV (0.6% of their mean size), and by at most 0.03."], "outcome": "The top is a saddle that was converged on DFT's forces, with a negative curvature along its mode. DFT relaxations from its two sides gave the structures before and after it. Those could stop at 0.05 eV/Å, so either may be a shelf and no true minimum.", "top_above_the_reactants_eV": {"rev-vdW-DF2": 1.12, "r²SCAN+rVV10": 1.3, "optB88-vdW": 1.18, "RPBE": 1.15, "range": "0.18 eV, 15% of their mean size (0.18 eV without RPBE)"}, "reaction_energy_eV": {"rev-vdW-DF2": -0.18, "r²SCAN+rVV10": -0.2, "optB88-vdW": -0.1, "RPBE": -0.07, "range": "0.13 eV, 95% of their mean size (0.10 eV without RPBE)", "signs": "agree"}, "rates": {"about": "By transition-state theory, at kT/h over the highest in free energy of the top and the two sides, with no tunnelling, diffusion or count of equivalent paths. Where two fragments meet, a constant is per site, and is to be multiplied by both coverages. The adsorbate's atoms vibrate harmonically on a rigid slab, with imaginary modes and those under 50 cm⁻¹ raised to that, which understates the entropy of what is loosely bound.", "°C": [200, 300, 400], "forward": {"rev-vdW-DF2_zero_point_change_to_the_top_eV": -0.21, "rev-vdW-DF2_prefactor_over_the_top_at_300_°C_per_s": "5.1e+12", "log10_rate_constant_per_s": {"rev-vdW-DF2": [2.9, 4.7, 6.0], "r²SCAN+rVV10": [1.0, 3.1, 4.6], "optB88-vdW": [2.3, 4.2, 5.5], "RPBE": [2.6, 4.4, 5.7], "range": [1.9, 1.6, 1.4], "range_without_RPBE": [1.9, 1.6, 1.4]}}, "backward": {"rev-vdW-DF2_zero_point_change_to_the_top_eV": -0.13, "rev-vdW-DF2_prefactor_over_the_top_at_300_°C_per_s": "3.6e+12", "log10_rate_constant_per_s": {"rev-vdW-DF2": [0.2, 2.3, 3.9], "r²SCAN+rVV10": [-2.0, 0.6, 2.3], "optB88-vdW": [0.3, 2.5, 4.0], "RPBE": [0.9, 2.9, 4.4], "range": [2.9, 2.3, 2.1], "range_without_RPBE": [2.3, 1.9, 1.7]}}}, "in_rev-vdW-DF2": {"apart": {"CH3C(N)NC(CH2)CH2O*": "O to 3 Cu; N to 1 Cu; N to 3 Cu", "O*": "O to 3 Cu", "CH3C(N)NC(CH2)CHO*": "C to 1 Cu (×2); O to 2 Cu; N to 3 Cu", "OH*": "O to 3 Cu"}, "along_the_path": {"before": {"eV_against_the_top_on_the_structures_mesh": -0.63, "parting_C5–H6_Å": 1.11, "forming_H6–O16_Å": 2.41, "bonded": "C to 1 Cu; O to 1 Cu; N to 3 Cu; O to 3 Cu"}, "top": {"eV_against_the_top_on_the_structures_mesh": 0.0, "parting_C5–H6_Å": 1.33, "forming_H6–O16_Å": 1.31, "bonded": "C to 1 Cu; O to 1 Cu; N to 3 Cu; O to 3 Cu"}, "after": {"eV_against_the_top_on_the_structures_mesh": -1.12, "parting_C5–H6_Å": 3.06, "forming_H6–O16_Å": 0.97, "bonded": "C to 1 Cu; O to 1 Cu; N to 3 Cu; O to 3 Cu"}}, "at_the_top": {"bonds_to_the_slab_Å": {"C1–Cu(s)": [2.13], "O8–Cu(s)": [1.96], "N15–Cu(s)": [1.93, 1.94, 1.97], "O16–Cu(s)": [1.92, 1.94, 2.11]}, "own_bonds_Å": {"C1–C4": 1.44, "C4–C5": 1.49, "C5–H6": 1.33, "C5–O8": 1.34, "C4–N9": 1.34, "N9–C10": 1.32, "C10–C11": 1.5, "C10–N15": 1.36}, "bader_charge_e": -1.99, "bader_charges_e": {"C1": -0.21, "C4": 0.47, "C5": 0.49, "O8": -1.05, "N9": -1.18, "C10": 1.03, "C11": 0.03, "N15": -1.17, "O16": -0.98}, "work_function_eV": {"clean": 5.02, "with_it": 4.74}, "d_band_centre_of_the_bonded_atoms_when_clean_eV": -2.44, "largest_move_of_a_slab_atom_Å": 0.18, "wavenumbers_cm-1": "1440i 65 82 95 119 143 207 211 265 271 287 319 335 358 384 404 467 515 555 587 599 608 689 837 864 882 928 984 1009 1030 1145 1194 1229 1237 1245 1274 1326 1345 1382 1419 1420 1459 2881 2935 2939 2991 3051 3054", "structure_Å": "C1 0.00 0.00 2.06; H2 0.64 0.87 2.28; H3 0.45 -0.95 2.37; C4 -1.36 0.17 2.49; C5 -1.92 1.55 2.59; H6 -3.15 1.55 2.07; H7 -2.28 1.77 3.61; O8 -1.24 2.55 2.01; N9 -2.10 -0.84 2.99; C10 -2.20 -2.07 2.54; C11 -2.79 -3.11 3.45; H12 -2.07 -3.92 3.60; H13 -3.06 -2.67 4.42; H14 -3.69 -3.56 2.99; N15 -1.90 -2.45 1.27; O16 -4.16 1.80 1.28; Cu(s) 0.65 0.46 0.09; Cu(s) -0.62 2.69 0.15; Cu(s) -0.56 -1.70 0.08; Cu(s) -1.91 -4.03 0.16; Cu(s) -3.22 -1.77 -0.01; Cu(s) -3.14 2.77 -0.05; Cu(s) -5.72 2.66 0.15; Cu(s) -4.46 0.38 0.02"}}, "run_times": ["a search for a fragment's poses with the learned potential PET-MAD (79 atoms): 1,016 s on 16 vCPUs (AMD EPYC).", "a search for a step's saddles with the learned potential PET-MAD (80 atoms): 1,467 s on 16 vCPUs (AMD EPYC).", "rev-vdW-DF2 search for a saddle and its ends in our DFT code, with the learned potential PET-MAD choosing the steps (80 atoms): 1,051 s on 16 vCPUs (AMD EPYC).", "rev-vdW-DF2 relaxation of a slab in our DFT code (64 atoms): 33 s on 16 vCPUs (AMD EPYC).", "rev-vdW-DF2 single point on a slab in our DFT code, with a search for lower electronic states, 3 runs (64 to 80 atoms): 22 to 472 s each on 16 vCPUs (AMD EPYC).", "r²SCAN+rVV10 single point on a slab in our DFT code, with a search for lower electronic states, 2 runs (64 to 80 atoms): 210 to 215 s each on 16 vCPUs (AMD EPYC).", "optB88-vdW single point on a slab in our DFT code, with a search for lower electronic states, 2 runs (64 to 80 atoms): 73 to 114 s each on 16 vCPUs (AMD EPYC, Intel Xeon).", "RPBE single point on a slab in our DFT code, with a search for lower electronic states, 2 runs (64 to 80 atoms): 50 to 317 s each on 16 vCPUs (AMD EPYC, Intel Xeon).", "searches for saddles and their ends with a learned potential, and not DFT (80 atoms): 24 s on one shared H100.", "rev-vdW-DF2 force constants of an adsorbate by finite differences in our DFT code, 3 runs (80 atoms): 448 to 898 s each on 16 vCPUs (AMD EPYC, Intel Xeon)."]}